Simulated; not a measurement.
{"formula": "ScZrCr4", "space_group": "I-4m2", "property": "altermagnetism and spin splitting", "method": {"name": "r²SCAN", "program": "The DFT code and BoltzTraP2 26.3.1", "known_error": "Its classing of a given order agreed with a second analysis for all 137 antiferromagnets in our tests, and r²SCAN overstated the largest splitting by 40% in the one metal that we set against photoemission (Yang et al., arXiv:2405.12575)."}, "notes": ["In the calculated order, spins are opposed in all of the Cr–Cr pairs at 2.59 Å and in none at 2.73 Å. The real crystal's pattern can be another.", "The remaining notes are on the crystal's structure and ground state.", "r²SCAN puts the magnetic metals Cr, Fe and Co too low in energy beside many of their compounds, so one that has been made can seem unstable, most of all where that element is among its competing phases.", "r²SCAN can give a metal moments that are too large, or that the real one lacks, and can choose the wrong order.", "r²SCAN's large moments on Cr made several metals' volumes over 5% too large in our tests."], "structure": {"cell": {"a": 5.457, "c": 6.925}, "sites": [["Sc", "2a", 0, 0, 0], ["Zr", "2c", 0, 0.5, 0.25], ["Cr", "8i", 0.2497, 0, 0.3756]], "relaxed_in": "r²SCAN", "starting_structure": "a calculated one from the Alexandria database"}, "values": {"is_altermagnet": true, "largest_spin_moment_within_a_sphere_μB": 2.92, "wave_type": "d", "mean_splitting_in_the_top_1_eV_of_filled_states_eV": 0.163, "mean_splitting_in_the_bottom_1_eV_of_empty_states_eV": 0.21, "largest_splitting_in_those_filled_states_eV": 1.048, "largest_spin_polarisation_of_a_current_percent": 13, "is_clearly_below_other_sorts_of_order": false, "best_other_order_less_best_altermagnet_meV_per_magnetic_atom": null}, "ground_state": {"method": "r²SCAN", "program": "dft", "energy_above_hull_meV_per_atom": 157, "magnetic_order": "antiferromagnetic"}, "notes_on_the_results": {"notes": ["It is an altermagnet, of d-wave type. No translation or inversion takes one spin's atoms to the other's, but a fourfold rotoinversion does. So the two spins' bands are split, with a sign that changes across two surfaces through Γ. Of the orders that were searched, the best that isn't an altermagnet came out no higher than it. That compares the best order of each sort on the structure and k-points of the search's rougher runs, and so leaves out what each gains by relaxing. An order that alternates from cell to cell is no altermagnet. For each of the 3 distinct ways to double the cell, the one that is most like this order was also run, with no atom moved from this order's own relaxed structure. The lowest of those, which alternates across the (110) planes, lies 58 meV per Cr higher.", "The splittings leave out spin–orbit coupling, and are between each band and the same band of the other spin at its k-point. A mean splitting is over a mesh of 1,009 k-points that is skewed to keep off the planes where symmetry allows no splitting. The largest splitting found in the top 1 eV of the filled states is 1.05 eV, between −1.73 and −0.68 eV from the Fermi level, at the zone-boundary point k = (0.5, 0, 0.5). Bands are paired in order of energy, which understates a splitting where they cross. By BoltzTraP2, at 300 K and with one relaxation time for both spins, a current is polarised by up to 13%, one way along [0 1 0] and the other way along [1 0 0]. Here k is in the reciprocal axes of the conventional cell.", "Its class and wave type belong to the distorted crystal, and can be others in space group F-43m, with which the relaxation began.", "The remaining notes are on the crystal's structure and ground state.", "The crystal's relaxation began in space group F-43m with 6 atoms in the primitive cell, and didn't keep that symmetry."]}, "run_times": {"this_property": ["r²SCAN single point with band energies (6 atoms, 10×10×10 k-mesh, bands at 504 k-points, spin-polarised): 37 s on 16 vCPUs (Intel Xeon).", "BoltzTraP2, band interpolation and Boltzmann transport for one spin (6 atoms, 7 bands, 308 irreducible k-points): 3 s on 16 vCPUs (AMD EPYC).", "r²SCAN single point (6 atoms, 8×8×8 k-mesh, spin-polarised): 25 s on 4 vCPUs (AMD EPYC).", "r²SCAN single point, 3 runs (12 atoms, 256 k-points, spin-polarised): 21 to 34 s each on 16 vCPUs (AMD EPYC), summing to 88 s.", "Together these used 36 vCPU-minutes."]}}